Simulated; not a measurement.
{"formula": "Sc2Hf5Zr5", "space_group": "C2/m", "property": "electric field gradients and quadrupole couplings", "method": {"name": "r²SCAN", "program": "dft", "known_error": "In our tests on 74 crystals, 83 quadrupole couplings of various elements lay typically 10% from the measured ones, and within 25% four times in five, though small ones can be far off."}, "notes": ["The gradients are for atoms at rest. Vzz is the tensor's principal value of largest size. A coupling is the size of eQVzz/h, for the isotope's tabulated quadrupole moment Q (Stone, IAEA, INDC(NDS)-0833, 2021). A site's number counts its element's sites in the structure's order.", "Spin–orbit coupling is left out, which can move the gradients at and beside Hf. In our tests it moved some heavy elements' by next to nothing, and Bi's in Bi₂Se₃ by over half."], "caution": "Some of these results are doubtful; see the notes after them.", "structure": {"cell": {"a": 13.644, "b": 4.495, "c": 10.105, "beta": 116.82}, "sites": [["Sc", "4i", 0.0837, 0, 0.7495], ["Hf", "2a", 0, 0, 0], ["Hf", "4i", 0.17, 0, 0.501], ["Hf", "4i", 0.2473, 0, 0.2527], ["Zr", "2d", 0, 0.5, 0.5], ["Zr", "4i", 0.3337, 0, 0.9968], ["Zr", "4i", 0.4149, 0, 0.7498]], "relaxed_in": "r²SCAN", "starting_structure": "a calculated one from the Alexandria database"}, "values": {"sites": {"Sc": {"Vzz_1e21_V_per_m2": -0.47, "asymmetry": 0.07, "Vzz_axis": "towards a neighbouring Hf", "isotope": "45Sc", "quadrupole_coupling_size_MHz": 2.52, "highest_NQR_line_MHz": 0.54}, "Hf1": {"Vzz_1e21_V_per_m2": -7.23, "asymmetry": 0.53, "isotope": "177Hf", "quadrupole_coupling_size_MHz": 589, "highest_NQR_line_MHz": 123}, "Hf2": {"Vzz_1e21_V_per_m2": 1.35, "asymmetry": 0.33, "isotope": "177Hf", "quadrupole_coupling_size_MHz": 110, "highest_NQR_line_MHz": 23.3}, "Hf3": {"Vzz_1e21_V_per_m2": -3.18, "asymmetry": 0.93, "isotope": "177Hf", "quadrupole_coupling_size_MHz": 259, "highest_NQR_line_MHz": 50.4}, "Zr1": {"Vzz_1e21_V_per_m2": -2.6, "asymmetry": 0.79, "isotope": "91Zr", "quadrupole_coupling_size_MHz": 11.0, "highest_NQR_line_MHz": 3.03}, "Zr2": {"Vzz_1e21_V_per_m2": 2.05, "asymmetry": 0.72, "isotope": "91Zr", "quadrupole_coupling_size_MHz": 8.71, "highest_NQR_line_MHz": 2.41}, "Zr3": {"Vzz_1e21_V_per_m2": 1.93, "asymmetry": 0.18, "isotope": "91Zr", "quadrupole_coupling_size_MHz": 8.21, "highest_NQR_line_MHz": 2.45}}}, "ground_state": {"method": "r²SCAN", "program": "dft", "energy_above_hull_meV_per_atom": 97, "magnetic_order": "none"}, "notes_on_the_results": {"notes": ["At Sc, a coarser mesh of k-points changes the gradient by 6%.", "At Hf1, Hf2, Hf3, Zr1, Zr2 and Zr3, a coarser mesh of k-points may change the gradient by up to a quarter, or by 0.04 × 10²¹ V/m² where it is small.", "Where the asymmetry is near 1, Vzz's sign and axis say little."]}, "run_times": {"this_property": ["r²SCAN single point with electric field gradients, 2 runs (12 atoms): 12 s (400 k-points) and 38 s (735 k-points) on 16 vCPUs."]}}